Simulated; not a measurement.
{"formula": "ScPtZnAl", "space_group": "F-43m", "property": "relaxed structure and formation energy", "method": {"name": "r²SCAN", "program": "dft", "known_error": "On alloys and other crystals with few anions or none in our tests, it missed measured formation enthalpies by 0.05 eV per atom and volumes by 1.5% on average. Its competing phases and elements may have used any of our builds. Put on one zero, their energies agreed within 0.13 meV per atom in nine of ten, but about one magnetic run in fifty ended in another state."}, "notes": ["A learned potential took the relaxation's first steps, and DFT finished it. No distortion of lower symmetry was looked for, except any that an order of spins or orbitals brings, so the crystal may be unstable against one.", "The values with spin–orbit coupling rest on a further run, with no atom moved. All the others leave it out.", "The hull is built from a list of measured and predicted phases of these elements, in the same method. Most of those were relaxed by a learned potential and then loosely by DFT, which in a few left the potential's cell as it was.", "In our tests the cohesive energies of 22 transition metals missed by 0.4 eV per atom on average, and a compound carries its elements' errors in proportion.", "The states at the Fermi level are averaged over about 0.1 eV.", "The formation energy is relative to hcp Sc (ferromagnetic in r²SCAN, unlike the real metal; the moments lower that metal by about 40 meV per Sc atom), fcc Pt, hcp Zn and fcc Al.", "Our list of phases has no other structure of this formula, so none was compared."], "structure": {"cell": {"a": 6.337}, "sites": [["Sc", "4a", 0, 0, 0], ["Pt", "4c", 0.25, 0.25, 0.25], ["Zn", "4d", 0.75, 0.75, 0.75], ["Al", "4b", 0.5, 0.5, 0.5]], "relaxed_in": "r²SCAN", "before_relaxation": {"source": "a calculated one from the Alexandria database", "space_group": "F-43m", "cell": {"a": 6.386}, "sites": [["Sc", "4a", 0, 0, 0], ["Pt", "4c", 0.25, 0.25, 0.25], ["Zn", "4d", 0.75, 0.75, 0.75], ["Al", "4b", 0.5, 0.5, 0.5]]}}, "values": {"formation_energy_eV_per_atom": -0.853, "energy_above_hull_meV_per_atom": 91, "cohesive_energy_eV_per_atom": 4.55, "band_gap_eV": 0.0, "states_at_fermi_level_per_eV_per_atom": 0.39, "unenhanced_sommerfeld_coefficient_mJ_per_K2_per_mol_of_atoms": 0.93, "density_g_per_cm3": 8.68, "volume_Å3_per_atom": 15.9, "magnetic_order": "none", "formation_energy_with_spin_orbit_eV_per_atom": -0.844, "band_gap_with_spin_orbit_eV": 0.0, "states_at_fermi_level_with_spin_orbit_per_eV_per_atom": 0.41, "dimensions_of_bonding": 3, "is_polar": false, "nearest_neighbours_Å": {"Pt–Al": 2.74, "Sc–Pt": 2.74, "Sc–Zn": 2.74}, "neighbours": {"Sc": "4 Pt at 2.74 Å, 4 Zn at 2.74 Å and 6 Al at 3.17 Å", "Pt": "4 Sc at 2.74 Å, 4 Al at 2.74 Å and 6 Zn at 3.17 Å", "Zn": "4 Sc at 2.74 Å, 4 Al at 2.74 Å and 6 Pt at 3.17 Å", "Al": "4 Pt at 2.74 Å, 4 Zn at 2.74 Å and 6 Sc at 3.17 Å"}, "lowest_mixture_of_other_formulas": [{"formula": "ScPtAl", "space_group": "Pnma", "share_of_atoms": 0.625, "formation_energy_eV_per_atom": -1.232, "structure_is_by_analogy": true}, {"formula": "Sc2Zn17", "space_group": "R-3m", "share_of_atoms": 0.264, "formation_energy_eV_per_atom": -0.212, "structure_is_by_analogy": true}, {"formula": "Pt2Al3", "space_group": "P-3m1", "share_of_atoms": 0.069, "formation_energy_eV_per_atom": -1.083, "structure_is_from": "the Materials Project"}, {"formula": "ScPtZn", "space_group": "Cmcm", "share_of_atoms": 0.042, "formation_energy_eV_per_atom": -1.015, "structure_is_from": "the Materials Project"}], "energy_above_that_mixture_meV_per_atom": 91}, "notes_on_the_results": {"notes": ["No lower state came from starting with parallel spins."]}, "run_times": {"relaxation_and_ground_state": ["The learned potential PET-MAD, first guess at the structure, which DFT may not use (4 atoms): 13 s on 4 vCPUs (AMD EPYC).", "r²SCAN single point, 4 runs (4 atoms): from 6 s (5×5×5 k-mesh, spin-polarised) to 8 s (8×8×8 k-mesh, spin-polarised, light settings) on 4 vCPUs (Intel Xeon), summing to 29 s.", "r²SCAN relaxation, 2 runs (4 atoms, 4 steps): 9 s (9×9×9 k-mesh) and 22 s (15×15×15 k-mesh) on 4 vCPUs (Intel Xeon).", "r²SCAN single point with band energies (4 atoms, 9×9×9 k-mesh, bands at 132 k-points): 11 s on 4 vCPUs (Intel Xeon).", "r²SCAN single point with density of states (4 atoms, 13×13×13 k-mesh): 13 s on 4 vCPUs (Intel Xeon).", "r²SCAN+SOC single point with density of states (4 atoms, 13×13×13 k-mesh): 6 s on 16 vCPUs (AMD EPYC).", "Together these used 8.1 vCPU-minutes."]}}